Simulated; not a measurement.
{"formula": "MgZrNi2Bi2", "space_group": "I-42d", "property": "surface energy and band edges", "of": {"face": "(0 0 1)", "terminations": ["2 Ni, with MgZrBi2 at 1.55 Å beneath it as cut", "MgZrBi2, with 2 Ni at 1.55 Å beneath it as cut"]}, "method": {"name": "r²SCAN on a slab, with HSE06 for the band edges that are marked so", "program": "dft", "known_error": "In our tests on ten faces, ionisation energies were on average 0.4 eV off in HSE06 and 0.8 in r²SCAN, and up to 1.1 and 1.7 too low (MgO), and seven faces' affinities 0.3 and 0.4 eV off on average, and up to 0.9 and 1.2; the surface energy is untested."}, "notes": ["The slab has no spin, so any moment that Ni would take up at the face is left out.", "The band edges given are the crystal's own.", "The surface stress is rough: in our test on one face of a metal, it went from 0.8 to 1.9 N/m with the mesh and the thickness.", "The cut breaks 10.3 Ni–Bi (2.68 to 2.71 Å), 5.2 Mg–Bi (3.04 Å), 5.2 Zr–Bi (3.17 Å) and 5.2 Zr–Ni (2.64 Å) bonds per nm², besides 5.2 Mg–Ni (2.75 Å) contacts, for the two new faces together.", "The slab's two sides differ, so its energy and stress are their means, and any pair of numbers is in the order of the terminations.", "The slab is bare and stoichiometric. A learned potential (PET-OMat) chose its cut and starting positions, from which r²SCAN relaxed it, with its middle held. A reconstruction may have been missed.", "The remaining notes are on the crystal's structure and ground state.", "Without spin–orbit coupling, the gap in r²SCAN of a compound of Pb, Bi or Po can be far wider than the real one, as it is in PbTe and Bi₂Te₃."], "caution": "Some of these results are doubtful; see the notes after them.", "values": {"mean_surface_energy_J_per_m2": 1.37, "ionisation_energy_eV": [3.68, 3.64], "electron_affinity_eV": [3.4, 3.37], "ionisation_energy_hse06_eV": [3.59, 3.69], "electron_affinity_hse06_eV": [3.28, 3.37], "work_function_eV": [3.63, 3.6], "mean_tensile_surface_stress_averaged_over_directions_N_per_m": 0.2, "outer_atoms_move_out_from_slab_middle_A": [{"Ni": -0.28}, {"Bi": 0.15, "Mg": -0.16, "Zr": -0.13}]}, "structure": {"cell": {"a": 6.218, "c": 12.434}, "sites": [["Mg", "4a", 0, 0, 0], ["Zr", "4b", 0, 0, 0.5], ["Ni", "8d", 0.2651, 0.25, 0.125], ["Bi", "8c", 0, 0, 0.2447]], "relaxed_in": "r²SCAN", "starting_structure": "a calculated one from the Open Quantum Materials Database", "slab": {"atoms": 36, "thickness_A": 18.7, "surface_cell": {"a": 6.22, "b": 6.22, "gamma": 90.0}}}, "ground_state": {"method": "r²SCAN", "program": "dft", "energy_above_hull_meV_per_atom": 0, "magnetic_order": "none"}, "notes_on_the_results": {"notes": ["The slab has no gap, because its faces have states of their own or charge passes between them. Moments or a larger reconstruction could open a gap and lower the energy.", "HSE06 was run on a mesh that is coarse for a slab with no gap, so its band edges are less sure.", "The values leave out spin–orbit coupling, which takes the crystal's gap from 0.28 to 0.28 eV, and can move both band edges.", "Another cut of this face gives 1.26 J/m²."]}, "run_times": {"this_property": ["The learned potential PET-OMat, first guess at the structure, which DFT may not use (12 atoms): 7 s on 4 vCPUs (Intel Xeon).", "The learned potential PET-OMat, screening and relaxations of candidate slabs, 4 runs (at most 128 atoms): from 26 s (1 face) to 4.7 min (12 faces) on 16 vCPUs, summing to 6.9 min.", "r²SCAN relaxation in a fixed cell, 13 runs (cell with vacuum): from 21 s (24 atoms, 16 k-points, 5 steps) to 3.6 min (72 atoms, 18 k-points, 5 steps) on 16 vCPUs (AMD EPYC), summing to 14 min.", "r²SCAN single point, 20 runs: from 16 s (36 atoms, 9 k-points, cell with vacuum) to 3.1 min (72 atoms, 36 k-points, cell with vacuum) on 16 vCPUs (AMD EPYC), summing to 22 min.", "r²SCAN single point, 5 runs: from 18 s (12 atoms, 128 k-points) to 47 s (12 atoms, 140 k-points) on 4 vCPUs (AMD EPYC), summing to 2.7 min.", "r²SCAN single point with band energies, 4 runs (cell with vacuum): from 40 s (36 atoms, 25 k-points, bands at 16 k-points) to 4.5 min (72 atoms, 36 k-points, bands at 14 k-points) on 16 vCPUs (AMD EPYC), summing to 9.8 min.", "r²SCAN single point with band energies (12 atoms, 75 k-points, bands at 1 k-point): 12 s on 4 vCPUs (AMD EPYC).", "HSE06 single point, 6 runs: from 29 s (12 atoms, 75 k-points) to 7.5 min (48 atoms, 8 k-points, cell with vacuum) on 16 vCPUs (AMD EPYC), summing to 15 min.", "HSE06 single point with band energies, 2 runs (12 atoms, 75 k-points, bands at 3 k-points): 71 to 90 s each on 16 vCPUs (AMD EPYC).", "Together these used 19 vCPU-hours.", "These runs were for 5 cuts of its faces together."]}}